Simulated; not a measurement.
{"material": "amorphous SiO₂/largely crystalline HfO₂ with an oxide layer of 50% Ca and 50% Ta", "family": "dipole layers between amorphous silica and largely crystalline hafnia", "design": {"dopant": "Ta", "codopant": "Ca", "share": 50}, "added_cations_1e14_per_cm2": {"Ca": 3.63, "Ta": 3.63}, "method": "Learned potentials made this structure. NEP89 quenched the two films, and PET-MAD relaxed them, and then, with every mass set to 25 u, melted the middle of the stack at 5000 K, held it at 3200 K for 4.5 ps, cooled it to 1400 K in 9 ps and then to 100 K, and relaxed it. r²SCAN at 500 eV (PAW, Γ point, dipole correction) then relaxed it for up to 12 steps, towards 0.12 eV/Å. Atoms tagged 0 stayed where the potentials put them, and those tagged 2 moved as one body. The undoped stacks' and crystalline oxides' values were calculated beforehand in the DFT code, with the same PAW files. A threshold shift is the vacuum step of a blank, which is the same stack with a layer of HfO₂, less this stack's.", "check_against_measurements": "This method missed its check: for six elements, differences between mean shifts were 0.32 V off, where 0.25 was allowed and predicting no change gives 0.44. That supports a large change's direction, and not its size. The other quantities are unchecked. No measured shift was compared for Ca.", "limits": "There is no silicon channel, gate metal or fixed charge, and the layer was put at the interface by hand. The potentials have no explicit long-range electrostatics. PET-MAD's energies favour large dipoles more than r²SCAN's do, so it probably exaggerates differences between layers. The slab's free faces can set its gap. The melt's height is fixed by an assumed volume for each oxide, which the added thickness mostly repeats.", "note": "This is one small glass. Its step scatters from glass to glass by 0.6 to 1.2 V, depending on the layer, so only the mean of many is a prediction. A state's shares are as the DFT code divides it among the atoms, and another division would give other shares.", "zero_of_the_shifts": "The blank only adds HfO₂ to HfO₂, which should shift nothing, yet its vacuum step lies 0.26 ± 0.05 V from that of the stack with no layer, for an unknown cause. So the zero of these shifts is unsure by about that much, and those from the blank were mostly more negative than the measured ones.", "threshold_shift_of_all_cells_V": {"mean": -0.554, "standard_error": 0.076, "cells": 128, "mean_from_the_stack_with_no_layer": -0.289}, "r2SCAN": {"vacuum_step_hafnia_less_silica_eV": -0.921, "slab_gap_eV": 3.663, "highest_filled_state_shares": {"Si": 0.02, "O": 0.94, "Hf": 0.0, "Ca": 0.03, "Ta": 0.0}, "lowest_empty_state_shares": {"Si": 0.0, "O": 0.34, "Hf": 0.1, "Ca": 0.0, "Ta": 0.56}, "threshold_shift_V": 0.069, "largest_force_left_eV_per_angstrom": 0.548, "dopants": {"Ca": {"effective_coordination_number": 4.52, "oxygen_bond_angstrom": 2.326, "share_of_its_oxygens_on_Si": 0.32, "share_of_its_oxygens_on_Hf": 0.74}, "Ta": {"effective_coordination_number": 5.49, "oxygen_bond_angstrom": 1.974, "share_of_its_oxygens_on_Si": 0.0, "share_of_its_oxygens_on_Hf": 0.95}}, "Si_O_Si_bridges": 45, "oxygens_on_one_Si": 6, "O_O_bonds": 0}, "structure_from_the_learned_potentials": {"cell_angstrom": [10.5, 10.5, 29.0], "elements": "Si O Si O O O O O O Si O O O O Si Si O Si O Si O O O O Si O Si Si O O Si O O Si Si Si O O O Si O Si O O O Si Si Si Si O O O O O O O O O O O Si Si O O Si O O Si O O O O O O O Hf Hf O O Hf O O O Hf O O Hf O Hf O O Hf O Hf O O Hf Hf O O Hf O O Hf O O O O Hf Hf Hf O O O O O Hf O Hf O O O O O O O O Hf Hf O O O Hf Hf Hf O O O O O O Hf Hf O O Ca O O O O Ca O Ta Ca Ta Ta O O O Ca O Ta O O O O", "tags": "0001010000110101000111100111100111110110010100100001100100011101111000111121211111212121212121111122121121212222111221222221121112212212122212221111111111111111111111", "positions_angstrom": [[9.522, 5.212, 6.357], [1.116, 10.161, 7.567], [8.882, 2.516, 6.35], [1.537, 10.023, 11.713], [2.77, 6.05, 5.524], [8.02, 2.826, 12.703], [8.828, 3.955, 5.573], [6.67, 3.954, 8.923], [2.35, 8.626, 5.642], [1.227, 9.735, 5.977], [8.14, 8.881, 12.881], [3.285, 5.419, 17.091], [7.623, 1.512, 6.083], [4.551, 8.373, 9.916], [9.323, 7.994, 6.296], [3.455, 4.444, 9.057], [2.025, 3.406, 5.262], [4.542, 7.228, 8.807], [2.175, 1.933, 7.312], [2.659, 0.507, 11.106], [8.48, 1.056, 10.653], [0.773, 1.922, 9.464], [2.355, 2.052, 11.51], [5.944, 7.46, 7.988], [6.15, 8.318, 6.608], [4.087, 10.42, 11.599], [7.642, 3.914, 13.926], [10.294, 7.83, 9.404], [2.777, 0.361, 9.482], [8.635, 5.38, 7.724], [1.447, 2.0, 5.855], [6.975, 9.535, 10.482], [6.174, 2.259, 10.847], [6.931, 9.465, 12.132], [9.817, 5.098, 11.091], [1.386, 2.975, 10.577], [1.71, 0.561, 5.134], [4.27, 3.104, 9.359], [5.598, 8.481, 12.39], [3.375, 7.465, 6.092], [9.518, 6.581, 5.514], [7.406, 1.705, 11.742], [7.717, 8.217, 6.189], [4.312, 5.767, 9.489], [3.365, 7.484, 7.718], [2.111, 4.739, 6.238], [1.538, 8.372, 11.622], [8.258, 4.146, 8.699], [6.875, 0.624, 7.249], [3.033, 4.495, 7.533], [9.944, 7.774, 7.802], [6.722, 0.517, 12.663], [0.41, 3.86, 11.552], [5.924, 9.937, 6.701], [8.842, 2.826, 7.948], [9.464, 9.133, 9.918], [4.935, 7.755, 5.637], [0.576, 4.932, 6.736], [10.242, 9.147, 5.608], [1.296, 8.082, 9.996], [8.27, 10.197, 9.734], [5.805, 2.672, 9.35], [5.98, 1.523, 8.241], [9.959, 6.388, 10.105], [4.33, 8.829, 11.43], [8.809, 4.201, 10.206], [6.818, 5.162, 13.353], [1.67, 0.915, 8.465], [10.326, 1.927, 5.978], [8.086, 10.448, 8.094], [2.116, 4.264, 9.916], [0.624, 7.651, 12.641], [6.345, 3.832, 18.172], [10.034, 7.356, 18.666], [1.343, 4.549, 23.861], [5.398, 10.087, 18.572], [8.349, 5.994, 22.331], [1.232, 0.36, 16.24], [8.078, 8.734, 20.297], [10.001, 8.76, 20.072], [2.547, 8.414, 15.094], [1.452, 1.226, 20.174], [6.592, 2.158, 21.855], [10.012, 5.263, 19.503], [1.337, 2.106, 23.798], [9.698, 5.074, 17.563], [3.092, 3.402, 23.437], [6.477, 1.208, 18.121], [6.593, 3.408, 23.442], [0.6, 3.605, 19.817], [4.846, 9.8, 23.858], [3.011, 9.751, 16.454], [10.09, 7.401, 21.84], [2.835, 7.648, 19.711], [3.41, 0.337, 18.375], [4.73, 6.89, 15.279], [6.704, 2.47, 19.658], [6.198, 7.639, 16.489], [6.596, 10.128, 22.044], [8.349, 9.806, 23.856], [4.656, 4.772, 18.533], [3.096, 4.872, 22.046], [1.26, 3.261, 15.023], [6.654, 7.416, 19.739], [10.093, 10.128, 22.034], [3.576, 1.248, 15.829], [3.091, 2.151, 21.85], [1.396, 6.158, 20.155], [4.847, 0.743, 22.336], [10.096, 8.655, 23.424], [1.344, 0.74, 22.323], [10.085, 2.155, 21.844], [5.086, 9.536, 16.51], [2.941, 2.984, 18.197], [6.89, 8.721, 18.077], [8.345, 2.113, 23.807], [4.847, 5.991, 22.334], [2.818, 8.056, 17.66], [3.098, 8.654, 23.428], [6.607, 7.406, 21.849], [3.1, 7.4, 21.845], [3.098, 10.124, 22.037], [4.84, 4.552, 23.866], [3.115, 7.911, 11.963], [1.529, 8.96, 20.171], [1.346, 7.358, 23.793], [4.655, 3.257, 19.968], [0.502, 4.773, 14.039], [9.696, 6.902, 16.758], [8.356, 7.362, 23.806], [6.596, 4.879, 22.052], [4.947, 0.858, 20.232], [8.344, 0.747, 22.329], [1.346, 5.986, 22.327], [2.005, 2.254, 16.501], [4.839, 2.109, 23.811], [8.225, 5.994, 20.219], [4.852, 7.359, 23.804], [8.346, 4.557, 23.862], [10.095, 4.873, 22.042], [4.735, 6.037, 20.133], [6.602, 8.656, 23.434], [10.092, 3.402, 23.433], [1.347, 9.8, 23.848], [8.368, 1.177, 20.277], [8.388, 3.336, 16.818], [5.931, 6.381, 17.932], [7.958, 7.046, 15.806], [9.945, 10.383, 18.79], [8.652, 3.382, 19.341], [9.296, 7.474, 13.735], [2.646, 5.546, 14.101], [2.837, 6.596, 15.645], [4.934, 6.156, 13.155], [9.909, 0.124, 16.908], [3.26, 1.829, 19.694], [6.837, 3.131, 15.094], [0.604, 6.288, 15.429], [9.126, 4.243, 14.698], [6.051, 1.208, 15.652], [9.608, 5.534, 12.603], [10.079, 2.042, 19.625], [9.91, 8.881, 16.243], [0.038, 2.071, 17.663], [8.463, 0.939, 16.174], [4.844, 8.565, 19.781]]}, "structure_after_r2SCAN": {"cell_angstrom": [10.5, 10.5, 29.0], "elements": "Si O Si O O O O O O Si O O O O Si Si O Si O Si O O O O Si O Si Si O O Si O O Si Si Si O O O Si O Si O O O Si Si Si Si O O O O O O O O O O O Si Si O O Si O O Si O O O O O O O Hf Hf O O Hf O O O Hf O O Hf O Hf O O Hf O Hf O O Hf Hf O O Hf O O Hf O O O O Hf Hf Hf O O O O O Hf O Hf O O O O O O O O Hf Hf O O O Hf Hf Hf O O O O O O Hf Hf O O Ca O O O O Ca O Ta Ca Ta Ta O O O Ca O Ta O O O O", "tags": "0001010000110101000111100111100111110110010100100001100100011101111000111121211111212121212121111122121121212222111221222221121112212212122212221111111111111111111111", "positions_angstrom": [[9.522, 5.212, 6.357], [1.116, 10.161, 7.567], [8.882, 2.516, 6.35], [1.537, 9.785, 11.661], [2.77, 6.05, 5.524], [7.9, 2.693, 12.727], [8.828, 3.955, 5.573], [6.67, 3.954, 8.923], [2.35, 8.626, 5.642], [1.227, 9.735, 5.977], [8.33, 8.622, 12.826], [2.251, 4.478, 16.959], [7.623, 1.512, 6.083], [4.58, 8.386, 9.909], [9.323, 7.994, 6.296], [3.444, 4.424, 9.066], [2.025, 3.406, 5.262], [4.542, 7.228, 8.807], [2.175, 1.933, 7.312], [2.609, 0.382, 11.138], [8.511, 1.023, 10.595], [0.753, 1.933, 9.434], [2.202, 1.917, 11.572], [5.944, 7.46, 7.988], [6.15, 8.318, 6.608], [4.037, 10.327, 11.676], [6.883, 3.465, 13.864], [10.351, 7.821, 9.371], [2.752, 0.354, 9.51], [8.635, 5.38, 7.724], [1.447, 2.0, 5.855], [7.18, 9.321, 10.435], [6.162, 2.141, 10.824], [7.12, 9.244, 12.099], [9.71, 5.165, 11.095], [1.321, 2.925, 10.614], [1.71, 0.561, 5.134], [4.281, 3.103, 9.375], [5.703, 8.435, 12.374], [3.375, 7.465, 6.092], [9.518, 6.581, 5.514], [7.399, 1.553, 11.693], [7.717, 8.217, 6.189], [4.27, 5.769, 9.486], [3.365, 7.484, 7.718], [2.111, 4.739, 6.238], [1.66, 8.144, 11.434], [8.258, 4.146, 8.699], [6.875, 0.624, 7.249], [3.033, 4.495, 7.533], [9.944, 7.774, 7.802], [6.856, 0.298, 12.556], [0.286, 3.826, 11.536], [5.924, 9.937, 6.701], [8.842, 2.826, 7.948], [9.691, 9.229, 9.854], [4.935, 7.755, 5.637], [0.576, 4.932, 6.736], [10.242, 9.147, 5.608], [1.422, 7.934, 9.806], [8.371, 10.147, 9.701], [5.817, 2.659, 9.358], [5.98, 1.523, 8.241], [9.869, 6.418, 10.074], [4.424, 8.748, 11.465], [8.79, 4.198, 10.193], [5.823, 4.434, 13.187], [1.67, 0.915, 8.465], [10.326, 1.927, 5.978], [8.086, 10.448, 8.094], [2.162, 4.209, 10.035], [0.726, 7.179, 12.211], [5.264, 2.75, 17.843], [8.776, 6.287, 18.325], [0.203, 3.461, 23.614], [4.243, 9.076, 18.378], [7.208, 4.906, 22.084], [0.108, -0.605, 15.921], [6.987, 7.673, 20.126], [8.878, 7.628, 19.768], [1.518, 7.595, 14.852], [0.323, 0.166, 19.929], [5.451, 1.07, 21.608], [8.915, 4.235, 19.256], [0.196, 1.017, 23.551], [8.85, 4.004, 17.318], [1.952, 2.313, 23.19], [5.343, 0.174, 17.928], [5.453, 2.32, 23.194], [-0.524, 2.552, 19.627], [3.706, 8.711, 23.61], [1.991, 8.94, 16.183], [8.95, 6.313, 21.593], [1.739, 6.595, 19.47], [2.245, -0.652, 18.123], [3.673, 6.029, 15.094], [5.625, 1.451, 19.407], [5.112, 6.741, 16.333], [5.456, 9.04, 21.797], [7.209, 8.718, 23.608], [3.626, 3.746, 18.299], [1.956, 3.784, 21.798], [0.09, 2.42, 14.878], [5.562, 6.39, 19.525], [8.952, 9.039, 21.787], [2.457, 0.393, 15.595], [1.951, 1.063, 21.602], [0.246, 5.128, 19.896], [3.706, -0.346, 22.088], [8.956, 7.567, 23.176], [0.204, -0.349, 22.076], [8.945, 1.067, 21.596], [4.02, 8.666, 16.292], [1.795, 1.992, 17.966], [5.749, 7.775, 17.952], [7.204, 1.025, 23.56], [3.706, 4.902, 22.087], [1.797, 7.052, 17.341], [1.957, 7.565, 23.18], [5.466, 6.318, 21.602], [1.959, 6.311, 21.598], [1.958, 9.036, 21.79], [3.7, 3.463, 23.618], [3.212, 7.76, 11.927], [0.419, 7.883, 19.878], [0.205, 6.27, 23.546], [3.578, 2.206, 19.706], [-0.332, 4.064, 13.877], [8.526, 5.759, 16.35], [7.216, 6.274, 23.559], [5.455, 3.791, 21.805], [3.765, -0.2, 20.008], [7.204, -0.342, 22.082], [0.205, 4.897, 22.08], [0.816, 1.318, 16.282], [3.699, 1.02, 23.564], [7.095, 4.92, 19.97], [3.711, 6.271, 23.557], [7.205, 3.468, 23.615], [8.955, 3.784, 21.794], [3.635, 4.977, 19.908], [5.461, 7.568, 23.186], [8.951, 2.314, 23.186], [0.207, 8.711, 23.601], [7.242, 0.148, 20.028], [7.533, 2.363, 16.62], [4.896, 5.371, 17.726], [6.782, 6.231, 15.61], [8.841, 9.329, 18.572], [7.558, 2.335, 19.035], [9.825, 7.513, 13.791], [1.683, 4.676, 14.014], [1.834, 5.793, 15.64], [3.863, 5.279, 12.999], [8.821, -0.928, 16.694], [2.122, 0.835, 19.454], [6.178, 2.376, 14.827], [-0.211, 5.552, 15.326], [8.171, 4.096, 14.771], [5.072, 0.552, 15.595], [9.252, 5.434, 12.594], [8.968, 0.981, 19.429], [8.903, 7.83, 16.038], [-1.033, 1.013, 17.456], [7.382, -0.058, 16.002], [3.68, 7.519, 19.559]]}, "run_times": ["melt and quench of 2 cells with the learned potential PET-MAD, 64 runs (166 atoms): 2,098 to 5,606 s each on 4 vCPUs (AMD EPYC, Intel Xeon).", "r²SCAN relaxation, 128 runs (166 atoms): 123 to 838 s each on 16 vCPUs (AMD EPYC, Intel Xeon).", "HSE06 single point, 4 runs (166 atoms): 647 to 908 s each on 16 vCPUs (AMD EPYC, Intel Xeon)."]}